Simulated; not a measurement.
{"formula": "BaPaO3", "space_group": "Pm-3m", "property": "band gap and magnetic moments under pressure", "method": {"name": "r²SCAN, from cells of slightly less and more volume with the shape and atoms relaxed, at 0 K", "program": "dft", "known_error": "In our tests of r²SCAN on nine mostly stiff crystals without moments, the gap's dE/d ln V was on average 1.0 eV from the measured one and its dE/dP 7 meV per GPa, though a soft crystal's error per GPa can be many times that, and those tests say nothing of a magnet's slopes."}, "notes": ["The remaining notes are on the crystal's structure and ground state.", "A real form can lie above another if it is made at high pressure or temperature. DFT can also misrank two forms, as r²SCAN puts rutile above anatase, and hcp Co above bcc.", "Few compounds of Pa have been made, so a missing competing phase is likelier than usual.", "A partly filled 5f shell has several states in r²SCAN, and a calculation can end in one that is up to 0.1 eV per atom above the lowest, with another gap and another ranking of the magnetic orders.", "r²SCAN puts the filled 5f levels of protactinium too high and the empty ones too low, so the real gap may be much wider than r²SCAN's, as it was by 1.5 to 2 eV in our tests of three dioxides.", "The ground state's two gaps alone don't show whether spin–orbit coupling has inverted the bands.", "With spin–orbit coupling a gap in r²SCAN is usually too narrow, unless the bands are inverted, so it needn't be nearer the real one than the gap without.", "r²SCAN can choose the wrong magnetic order, or give one to a crystal that really has none."], "caution": "Some of these results are doubtful; see the notes after them.", "structure": {"cell": {"a": 4.49}, "sites": [["Ba", "1a", 0, 0, 0], ["Pa", "1b", 0.5, 0.5, 0.5], ["O", "3c", 0, 0.5, 0.5]], "relaxed_in": "r²SCAN", "starting_structure": "a calculated one from the Materials Project"}, "values": {"gap_slope_with_pressure_meV_per_GPa": -36.5, "gap_slope_with_log_volume_eV": 4.55, "least_direct_gap_slope_with_log_volume_eV": 4.55, "log_moment_slope_with_log_volume": 0.32, "hydrostatic_bulk_modulus_GPa": 125}, "ground_state": {"method": "r²SCAN", "program": "dft", "energy_above_hull_meV_per_atom": 57, "band_gap_eV": 0.29, "band_gap_with_spin_orbit_eV": 0.18, "magnetic_order": "antiferromagnetic"}, "notes_on_the_results": {"notes": ["With 1% less and more volume (steps of 0.01 in ln V), and the shape and atoms relaxed, in the same magnetic order, the pressure changes by +1.27 and −1.22 GPa, which is a bulk modulus of 125 GPa.", "The r²SCAN gap changes by −45 meV when squeezed and by +46 meV when stretched, so dE/d ln V is 4.55 eV and dE/dP is −36.5 meV per GPa.", "The gap stays direct, so the least direct gap has nearly the same slope.", "The integral of the spin density's size, which is 0.22 μB per atom, changes by −0.32% when squeezed and by +0.31% when stretched, so d ln m/d ln V is 0.32.", "Spin–orbit coupling may invert the bands, and these values, which leave it out, could then be far off.", "The remaining notes are on the crystal's structure and ground state.", "The crystal lies 57 meV per atom above another structure of this formula, one built by analogy with a form of BaUO₃, in space group Pnma.", "The ground state's moments on protactinium are the spins alone, without the orbital moments that spin–orbit coupling brings. The real moments on protactinium, and their order, may be quite different, or they may vanish."]}, "run_times": {"this_property": ["r²SCAN relaxation in a fixed cell, 3 runs (10 atoms, 6×6×6 k-mesh, spin-polarised, 1 step): 9 to 10 s each on 16 vCPUs (AMD EPYC), summing to 29 s.", "r²SCAN single point with band energies, 2 runs (10 atoms, 6×6×6 k-mesh, bands at 47 k-points, spin-polarised): 25 to 27 s each on 4 vCPUs (AMD EPYC).", "Together these used 11 vCPU-minutes."]}}